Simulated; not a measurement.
{"material": "amorphous SiO₂/largely crystalline HfO₂ with an oxide layer of 75% Ta and 25% Zr", "family": "dipole layers between amorphous silica and largely crystalline hafnia", "design": {"dopant": "Zr", "codopant": "Ta", "share": 75}, "added_cations_1e14_per_cm2": {"Ta": 5.44, "Zr": 1.81}, "method": "Learned potentials made this structure. NEP89 quenched the two films, and PET-MAD relaxed them, and then, with every mass set to 25 u, melted the middle of the stack at 5000 K, held it at 3200 K for 4.5 ps, cooled it to 1400 K in 9 ps and then to 100 K, and relaxed it. r²SCAN at 500 eV (PAW, Γ point, dipole correction) then relaxed it for up to 12 steps, towards 0.12 eV/Å. Atoms tagged 0 stayed where the potentials put them, and those tagged 2 moved as one body. The undoped stacks' and crystalline oxides' values were calculated beforehand in the DFT code, with the same PAW files. A threshold shift is the vacuum step of a blank, which is the same stack with a layer of HfO₂, less this stack's.", "check_against_measurements": "This method missed its check: for six elements, differences between mean shifts were 0.32 V off, where 0.25 was allowed and predicting no change gives 0.44. That supports a large change's direction, and not its size. The other quantities are unchecked. No measured shift was compared for Zr.", "limits": "There is no silicon channel, gate metal or fixed charge, and the layer was put at the interface by hand. The potentials have no explicit long-range electrostatics. PET-MAD's energies favour large dipoles more than r²SCAN's do, so it probably exaggerates differences between layers. The slab's free faces can set its gap. The melt's height is fixed by an assumed volume for each oxide, which the added thickness mostly repeats.", "note": "This is one small glass. Its step scatters from glass to glass by 0.6 to 1.2 V, depending on the layer, so only the mean of many is a prediction. A state's shares are as the DFT code divides it among the atoms, and another division would give other shares.", "zero_of_the_shifts": "The blank only adds HfO₂ to HfO₂, which should shift nothing, yet its vacuum step lies 0.26 ± 0.05 V from that of the stack with no layer, for an unknown cause. So the zero of these shifts is unsure by about that much, and those from the blank were mostly more negative than the measured ones. This layer's mean shift is negative from the blank and positive from the stack with no layer, so the calculation doesn't show which way it moves a threshold.", "threshold_shift_of_all_cells_V": {"mean": -0.092, "standard_error": 0.071, "cells": 126, "mean_from_the_stack_with_no_layer": 0.18}, "r2SCAN": {"vacuum_step_hafnia_less_silica_eV": -1.663, "slab_gap_eV": 3.973, "highest_filled_state_shares": {"O": 0.95, "Si": 0.0, "Hf": 0.04, "Ta": 0.0, "Zr": 0.0}, "lowest_empty_state_shares": {"O": 0.34, "Si": 0.0, "Hf": 0.09, "Ta": 0.5, "Zr": 0.06}, "threshold_shift_V": -0.114, "largest_force_left_eV_per_angstrom": 0.12, "dopants": {"Ta": {"effective_coordination_number": 4.95, "oxygen_bond_angstrom": 1.943, "share_of_its_oxygens_on_Si": 0.21, "share_of_its_oxygens_on_Hf": 0.79}, "Zr": {"effective_coordination_number": 5.32, "oxygen_bond_angstrom": 2.09, "share_of_its_oxygens_on_Si": 0.25, "share_of_its_oxygens_on_Hf": 0.67}}, "Si_O_Si_bridges": 42, "oxygens_on_one_Si": 13, "O_O_bonds": 0}, "structure_from_the_learned_potentials": {"cell_angstrom": [10.5, 10.5, 30.0], "elements": "O O Si O Si Si Si O O O O Si O O O O O O O Si O Si O Si O Si Si O O Si O Si O O O O O Si O O Si O Si Si O O Si O O O O Si Si O O O Si O Si O O O O O O O O Si O Si Si O O O O O Hf O O Hf Hf Hf O O Hf O O O O O Hf O O Hf Hf Hf Hf O O O O O Hf O Hf O O O Hf O O O O O O O Hf Hf Hf Hf Hf O Hf Hf O O O O O O Hf O O Hf O O O Hf O O Hf O O O O O Ta O O O O O O Zr Ta O Ta Ta O O O O O Ta O O Zr O Ta O O", "tags": "101011100100100101101010100100100100001110111010000001001110011101100010112121111111211222211212121111211221211222221111112121111111211112211111111111111111111111111111111", "positions_angstrom": [[3.522, 1.164, 9.958], [4.858, 1.587, 7.676], [4.767, 6.596, 9.56], [4.294, 5.002, 6.755], [10.392, 5.144, 11.914], [3.558, 1.658, 11.485], [3.798, 0.823, 18.46], [9.667, 4.363, 6.159], [8.791, 8.791, 8.303], [2.693, 0.609, 12.339], [9.619, 6.216, 7.823], [8.195, 3.984, 6.78], [3.871, 5.468, 10.322], [8.882, 0.385, 5.208], [7.023, 5.058, 6.424], [9.337, 4.991, 10.638], [2.601, 3.229, 5.943], [4.009, 6.945, 15.375], [10.378, 2.666, 9.775], [2.325, 1.642, 6.044], [7.584, 3.136, 14.016], [7.65, 1.052, 6.054], [2.953, 4.497, 20.337], [9.894, 7.629, 8.559], [6.281, 9.272, 12.347], [5.708, 5.776, 7.012], [1.197, 8.036, 6.283], [1.106, 8.887, 12.148], [0.794, 8.129, 7.881], [0.125, 5.529, 6.729], [5.337, 7.569, 10.7], [8.999, 10.402, 8.308], [2.305, 1.253, 7.647], [5.131, 1.68, 11.903], [0.942, 1.291, 5.301], [7.701, 0.554, 7.606], [5.988, 5.991, 8.599], [3.509, 1.893, 8.554], [7.699, 0.696, 13.129], [10.173, 6.643, 12.538], [2.93, 4.784, 11.47], [0.524, 9.231, 5.431], [7.717, 9.522, 13.058], [5.174, 8.106, 12.216], [10.168, 3.955, 12.979], [8.339, 3.732, 8.377], [2.385, 9.595, 12.882], [3.242, 3.494, 8.563], [4.696, 9.592, 7.12], [5.389, 7.23, 6.35], [7.774, 2.646, 6.001], [4.857, 0.524, 6.419], [4.173, 8.086, 7.028], [8.257, 2.551, 10.846], [3.883, 7.493, 8.521], [3.593, 0.827, 5.435], [9.027, 3.634, 9.83], [1.385, 5.159, 11.256], [10.244, 8.076, 11.748], [1.544, 5.079, 7.389], [6.196, 0.616, 5.52], [10.216, 1.25, 12.173], [3.031, 3.172, 11.552], [10.166, 7.674, 10.167], [0.556, 6.672, 5.662], [9.258, 0.254, 9.855], [3.419, 5.337, 12.924], [10.387, 0.167, 5.788], [2.803, 8.039, 6.167], [2.924, 4.26, 7.158], [9.615, 1.55, 10.734], [10.269, 0.291, 7.398], [5.049, 2.733, 21.638], [8.623, 0.964, 21.967], [6.156, 4.498, 22.968], [2.15, 9.804, 14.479], [1.882, 6.245, 23.945], [5.118, 6.275, 21.351], [4.212, 2.466, 18.146], [9.26, 8.201, 20.104], [3.031, 6.082, 16.83], [4.385, 2.502, 15.964], [5.4, 1.066, 14.813], [8.543, 7.998, 21.995], [9.567, 0.996, 23.723], [5.613, 4.214, 19.59], [8.32, 8.643, 17.324], [6.155, 0.998, 22.976], [8.353, 2.746, 24.07], [3.211, 7.996, 23.907], [7.044, 6.251, 22.35], [7.225, 2.097, 20.26], [3.167, 8.167, 20.253], [1.882, 9.742, 23.949], [4.128, 8.055, 22.061], [7.045, 2.747, 22.35], [1.366, 3.08, 20.297], [8.351, 6.24, 24.065], [8.808, 6.3, 15.744], [7.621, 6.188, 20.366], [6.492, 5.484, 15.127], [7.802, 3.76, 18.348], [9.568, 4.496, 23.71], [0.298, 1.105, 17.22], [7.914, 4.413, 16.373], [3.207, 0.994, 23.896], [0.13, 2.738, 23.007], [1.567, 3.285, 18.283], [7.045, 9.748, 22.353], [8.56, 4.383, 21.881], [2.69, 6.32, 22.099], [8.35, 9.742, 24.076], [0.129, 6.244, 23.009], [0.129, 9.742, 23.018], [6.154, 7.998, 22.977], [0.842, 4.491, 24.783], [4.093, 4.471, 22.031], [4.134, 0.992, 22.069], [7.062, 7.44, 15.808], [9.112, 4.794, 19.685], [1.912, 0.152, 16.239], [0.674, 7.973, 20.626], [9.567, 7.996, 23.719], [5.834, 6.209, 19.188], [3.209, 4.498, 23.895], [2.604, 9.815, 22.077], [1.269, 5.244, 16.035], [0.517, 5.034, 20.344], [0.716, 1.052, 20.597], [9.356, 0.527, 15.111], [2.146, 6.395, 20.022], [8.081, 0.644, 18.013], [0.841, 0.996, 24.792], [9.16, 1.003, 19.984], [7.795, 9.748, 20.249], [9.842, 4.732, 17.577], [9.454, 6.749, 18.807], [1.88, 2.743, 23.943], [0.84, 7.991, 24.79], [5.124, 9.778, 21.561], [1.691, 9.785, 20.15], [10.154, 9.794, 19.189], [6.013, 8.206, 19.371], [2.558, 2.723, 22.062], [3.921, 6.19, 18.575], [6.264, 2.988, 16.705], [6.671, 9.533, 18.286], [6.85, 6.081, 17.496], [4.982, 3.462, 14.063], [1.548, 6.856, 18.051], [3.878, 4.492, 16.006], [3.804, 0.645, 16.71], [5.872, 8.837, 16.773], [9.349, 2.223, 13.734], [4.728, 5.487, 14.304], [9.814, 2.893, 19.808], [6.192, 2.716, 18.743], [6.163, 1.964, 13.449], [9.58, 3.164, 15.681], [3.695, 8.68, 12.544], [2.045, 2.276, 15.705], [3.325, 0.965, 20.077], [2.482, 10.172, 18.274], [0.756, 3.483, 16.625], [0.352, 8.989, 16.514], [8.966, 8.98, 12.191], [10.278, 6.839, 17.009], [5.469, 0.5, 18.687], [9.458, 10.327, 16.792], [7.682, 8.763, 14.484], [5.567, 6.898, 13.234]]}, "structure_after_r2SCAN": {"cell_angstrom": [10.5, 10.5, 30.0], "elements": "O O Si O Si Si Si O O O O Si O O O O O O O Si O Si O Si O Si Si O O Si O Si O O O O O Si O O Si O Si Si O O Si O O O O Si Si O O O Si O Si O O O O O O O O Si O Si Si O O O O O Hf O O Hf Hf Hf O O Hf O O O O O Hf O O Hf Hf Hf Hf O O O O O Hf O Hf O O O Hf O O O O O O O Hf Hf Hf Hf Hf O Hf Hf O O O O O O Hf O O Hf O O O Hf O O Hf O O O O O Ta O O O O O O Zr Ta O Ta Ta O O O O O Ta O O Zr O Ta O O", "tags": "101011100100100101101010100100100100001110111010000001001110011101100010112121111111211222211212121111211221211222221111112121111111211112211111111111111111111111111111111", "positions_angstrom": [[3.529, 1.178, 9.959], [4.858, 1.587, 7.676], [4.799, 6.622, 9.549], [4.294, 5.002, 6.755], [10.491, 5.19, 11.861], [3.656, 1.7, 11.468], [4.074, 0.857, 18.35], [9.667, 4.363, 6.159], [8.791, 8.791, 8.303], [2.834, 0.642, 12.349], [9.619, 6.216, 7.823], [8.195, 3.984, 6.78], [3.957, 5.479, 10.33], [8.882, 0.385, 5.208], [7.023, 5.058, 6.424], [9.429, 5.022, 10.592], [2.601, 3.229, 5.943], [4.213, 6.99, 15.315], [10.42, 2.686, 9.694], [2.325, 1.642, 6.044], [7.778, 3.162, 13.993], [7.65, 1.052, 6.054], [3.207, 4.537, 20.231], [9.894, 7.629, 8.559], [6.431, 9.329, 12.258], [5.708, 5.776, 7.012], [1.197, 8.036, 6.283], [1.252, 8.897, 12.097], [0.794, 8.129, 7.881], [0.125, 5.529, 6.729], [5.434, 7.619, 10.629], [8.999, 10.402, 8.308], [2.305, 1.253, 7.647], [5.249, 1.752, 11.794], [0.942, 1.291, 5.301], [7.701, 0.554, 7.606], [5.988, 5.991, 8.599], [3.509, 1.893, 8.554], [7.87, 0.743, 13.044], [10.269, 6.679, 12.5], [3.017, 4.814, 11.475], [0.524, 9.231, 5.431], [7.859, 9.577, 12.986], [5.325, 8.16, 12.141], [10.296, 3.998, 12.919], [8.339, 3.732, 8.377], [2.534, 9.609, 12.823], [3.242, 3.494, 8.563], [4.696, 9.592, 7.12], [5.389, 7.23, 6.35], [7.774, 2.646, 6.001], [4.857, 0.524, 6.419], [4.173, 8.086, 7.028], [8.353, 2.596, 10.873], [3.883, 7.493, 8.521], [3.593, 0.827, 5.435], [9.084, 3.662, 9.805], [1.486, 5.214, 11.218], [10.369, 8.108, 11.712], [1.544, 5.079, 7.389], [6.196, 0.616, 5.52], [10.38, 1.288, 12.086], [3.095, 3.201, 11.579], [10.23, 7.69, 10.148], [0.556, 6.672, 5.662], [9.263, 0.284, 9.845], [3.526, 5.384, 12.917], [10.387, 0.167, 5.788], [2.803, 8.039, 6.167], [2.924, 4.26, 7.158], [9.696, 1.578, 10.684], [10.269, 0.291, 7.398], [5.326, 2.778, 21.519], [8.897, 1.016, 21.85], [6.431, 4.544, 22.848], [2.332, 9.78, 14.423], [2.156, 6.291, 23.824], [5.39, 6.317, 21.236], [4.468, 2.502, 18.03], [9.535, 8.24, 19.977], [3.282, 6.089, 16.761], [4.622, 2.539, 15.85], [5.574, 1.115, 14.641], [8.817, 8.032, 21.871], [9.841, 1.042, 23.602], [5.877, 4.252, 19.466], [8.544, 8.698, 17.212], [6.429, 1.044, 22.855], [8.627, 2.792, 23.949], [3.486, 8.042, 23.786], [7.319, 6.297, 22.229], [7.5, 2.154, 20.143], [3.428, 8.217, 20.134], [2.156, 9.788, 23.828], [4.402, 8.107, 21.942], [7.32, 2.793, 22.23], [1.623, 3.132, 20.203], [8.625, 6.286, 23.945], [9.034, 6.328, 15.64], [7.881, 6.203, 20.246], [6.706, 5.535, 15.012], [8.068, 3.773, 18.196], [9.843, 4.543, 23.589], [0.556, 1.165, 17.088], [8.141, 4.424, 16.217], [3.482, 1.04, 23.775], [0.405, 2.784, 22.886], [1.828, 3.312, 18.184], [7.32, 9.794, 22.233], [8.833, 4.418, 21.765], [2.964, 6.368, 21.985], [8.625, 9.788, 23.955], [0.404, 6.29, 22.889], [0.403, 9.788, 22.897], [6.429, 8.044, 22.856], [1.116, 4.537, 24.662], [4.367, 4.515, 21.916], [4.412, 1.04, 21.959], [7.276, 7.458, 15.718], [9.371, 4.83, 19.543], [2.173, 0.193, 16.149], [0.931, 8.016, 20.515], [9.842, 8.042, 23.598], [6.09, 6.252, 19.079], [3.484, 4.544, 23.774], [2.882, 9.861, 21.964], [1.531, 5.242, 15.931], [0.764, 5.086, 20.224], [0.983, 1.099, 20.496], [9.574, 0.541, 15.02], [2.405, 6.439, 19.92], [8.336, 0.673, 17.912], [1.116, 1.042, 24.671], [9.428, 1.054, 19.869], [8.068, 9.795, 20.144], [10.113, 4.758, 17.466], [9.696, 6.8, 18.667], [2.155, 2.789, 23.822], [1.115, 8.037, 24.669], [5.401, 9.825, 21.451], [1.954, 9.831, 20.046], [10.424, 9.843, 19.066], [6.292, 8.24, 19.304], [2.838, 2.763, 21.951], [4.173, 6.233, 18.496], [6.5, 3.01, 16.581], [6.928, 9.553, 18.185], [7.091, 6.093, 17.39], [5.2, 3.531, 13.939], [1.789, 6.867, 17.956], [4.142, 4.528, 15.92], [4.076, 0.666, 16.598], [6.082, 8.834, 16.708], [9.53, 2.246, 13.661], [4.92, 5.541, 14.218], [10.081, 2.937, 19.688], [6.457, 2.759, 18.617], [6.341, 2.039, 13.307], [9.82, 3.188, 15.586], [3.845, 8.715, 12.471], [2.325, 2.314, 15.594], [3.605, 0.994, 19.968], [2.741, 10.223, 18.172], [1.002, 3.487, 16.533], [0.589, 9.009, 16.432], [9.12, 9.043, 12.144], [10.546, 6.828, 16.878], [5.736, 0.536, 18.582], [9.717, 10.349, 16.701], [7.828, 8.822, 14.406], [5.737, 6.948, 13.144]]}, "run_times": ["melt and quench of 2 cells with the learned potential PET-MAD, 64 runs (171 atoms): 2,105 to 7,622 s each on 4 vCPUs (AMD EPYC, Intel Xeon).", "r²SCAN relaxation, 127 runs (171 atoms): 131 to 678 s each on 16 vCPUs (AMD EPYC, Intel Xeon).", "HSE06 single point, 4 runs (171 atoms): 549 to 724 s each on 16 vCPUs (AMD EPYC)."]}